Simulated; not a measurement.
{"formula": "Ba2ZrS4", "space_group": "I4/mmm", "property": "a calculation that gave no result", "of": "relaxed structure and ground state", "method": {"name": "AM05", "program": "VASP 6.6.1", "in_general": "The crystal is relaxed with density functional theory in VASP, a plane-wave PAW code, using AM05, a GGA functional, with spin. DFT starts from a learned potential's guess (PET-MAD or PET-OMat) where that lies near the starting structure, and from the starting structure too where the guess goes far. A few collinear magnetic orders are tried wherever a moment survives, and the relaxation keeps the starting symmetry unless such an order lowers it. All this is at 0 K, for perfectly ordered crystals, without zero-point energy, spin–orbit coupling, a Hubbard U or long-range dispersion forces. VASP gives the energies, forces and stresses, and our own optimiser moves the atoms and the cell, with the stress corrected for the finite cutoff."}, "notes": ["Its times may leave out other runs that it had begun."], "structure": {"relaxed_in": null, "starting_structure": "a calculated one from the Materials Project", "before_relaxation": {"space_group": "I4/mmm", "cell": {"a": 4.989, "c": 15.881}, "sites": [["Ba", "4e", 0, 0, 0.3582], ["Zr", "2a", 0, 0, 0], ["S", "4c", 0, 0.5, 0], ["S", "4e", 0, 0, 0.1627]]}}, "notes_on_the_results": {"notes": ["The electrons did not reach self-consistency."]}, "run_times": {"this_calculation": ["VASP, AM05 single point, with its SCF unconverged, 2 runs (7 atoms, 32 k-points, spin-polarised, light settings): 4.4 to 8.9 min each on 16 vCPUs (AMD EPYC).", "VASP, check of an input that wasn't run, unfinished: 1 s on 16 vCPUs (AMD EPYC).", "Together these used 3.5 vCPU-hours."]}}